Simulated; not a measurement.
{"formula": "La3ZnSi2", "space_group": "Pnma", "property": "Bader charges", "method": {"name": "r²SCAN, with Bader's analysis of the density", "program": "our DFT code", "known_error": "In our tests on over 100 crystals, our DFT code's and VASP's mean charges of an element differed by 0.01 e in the median, and by about 0.3 e at most, in perchlorates, where our DFT code's match a calculation with all the electrons."}, "notes": ["Sites are numbered by element in the order of the structure's list, and are given only where an element's atoms differ by 0.05 e or more.", "A Bader charge is not an oxidation state: in a salt it's usually smaller, and in an alloy it also counts how the atoms share the space.", "Our own script averages the atoms' charges, and gives any maximum of the density on a bond between two like atoms of a non-metal or metalloid to those atoms.", "Electrons between the atoms, as in an electride, count as an atom's unless the density has a maximum there.", "The remaining notes are on the crystal's structure and ground state.", "r²SCAN can give a metal moments that are too large, or that the real one lacks, and can choose the wrong order."], "values": {"mean_charges_e": {"La": 1.24, "Zn": -0.54, "Si": -1.59}, "charges_of_unlike_sites_e": {"La1": 1.26, "La2": 1.19, "La3": 1.27, "Si1": -1.71, "Si2": -1.46}, "mean_basin_volumes_Å3": {"La": 26.1, "Zn": 20.0, "Si": 30.8}}, "structure": {"cell": {"a": 12.232, "b": 4.31, "c": 12.124}, "sites": [["La", "4c", 0.0609, 0.25, 0.1161], ["La", "4c", 0.1945, 0.25, 0.797], ["La", "4c", 0.3786, 0.25, 0.0643], ["Zn", "4c", 0.1371, 0.25, 0.362], ["Si", "4c", 0.3022, 0.25, 0.4872], ["Si", "4c", 0.4635, 0.25, 0.8195]], "relaxed_in": "r²SCAN", "starting_structure": "a calculated one from the Alexandria database"}, "ground_state": {"method": "r²SCAN", "program": "our DFT code", "energy_above_hull_meV_per_atom": 22, "magnetic_order": "ferromagnetic"}, "run_times": {"this_property": ["Our DFT code, r²SCAN single point with Bader charges (24 atoms, 128 k-points, spin-polarised): 2.5 min on 16 vCPUs (AMD EPYC)."]}}